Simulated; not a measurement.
{"material": "amorphous B₀.₉Ba₀.₁O₁.₂₄N₀.₁₄ on Ga₂AsSb", "family": "amorphous insulators on silicon, germanium and other cubic channels", "design": {"channel": "Ga2AsSb", "host": "B", "guest": "Ba", "share": 0.1, "nitrogen": 0.1}, "what": "one periodic stack of amorphous B₀.₉Ba₀.₁O₁.₂₄N₀.₁₄ and Ga₂AsSb(001), with two interfaces", "formula": "Ba8Ga48As20B68N12O104Sb20", "method": "A stack is periodic, with two abrupt interfaces on Ga₂AsSb(001), and has no native oxide, interlayer, hydrogen or fixed charge. Both of the channel's faces end in Ga. The insulator has just enough extra anions to take the electrons of the faces' cut bonds. The channel is an unstrained, ordered cell of eight atoms, and not a random alloy. The insulator was melted and quenched between the faces by the learned potential PET-MAD, with every mass set to 25 u, under restraints that keep the channel whole, its back bonds free of anions, the anions apart and the film unpolarised. Then r²SCAN relaxed it for up to about eight steps at one k-point, with the channel's inner planes held, and lined up the two sides by the potentials at their atoms. The insulator's edges are medians over 6 cells of the glass alone, which PET-MAD quenched and r²SCAN relaxed. They are from PBE0 with 1/ε∞ of exact exchange, in one snapshot of PET-MAD's zero-point and 300 K vibrations. The channel's edges are HSE06's at r²SCAN's lattice, with the valence edge raised as spin–orbit coupling raises r²SCAN's. The code is our DFT code, but for the channel's lattice and spin–orbit shift and the glass's ε∞, which are VASP's.", "check_against_measurements": {"summary": "This method failed its check, against internal photoemission from one group on 12 channels and photoemission from seven groups on silicon. Between channels, a change in the insulator's conduction edge over the channel's valence edge was 0.68 eV off (root mean square), where 0.5 was allowed and predicting no change gives 0.70. A change of insulator was 0.69 eV off for electrons, against 0.64, and 0.87 for holes, against 0.92. Without silica, both were about twice as far off as predicting no change. Against internal photoemission, the conduction edges of insulators other than silica lay 0.5 eV too low on silicon, on average, and 0.5 eV too high on germanium. Barriers for holes were 0.7 eV too high on average, and Al₂O₃'s and HfO₂'s on silicon 0.9 to 2.3 eV too high. Nine of the alloy channels weren't compared, SiGe among them. The channel's gap, which the barrier for electrons subtracts, is unchecked, as are the density, the permittivity and the bonds.", "properties": {}}, "caveats": ["The potential feels no long-range field, and it sets where the ions near the interface end up, and so the interface's dipole. Melting eight pairs again in r²SCAN moved their mean barriers by up to 0.7 eV, and the standard errors leave that out.", "A stack has a gap if r²SCAN gives it over 0.3 eV at its one k-point. The others are averaged in, and the mean is unsound if they are the majority.", "By our own rule, a cell is partly crystallised if its cations' strongest Bragg peak is over half a perfect crystal's. Glassy ones have 0.15 to 0.4 of it, and some lie between.", "The hybrid's gaps of these glasses can miss those of real films by about 2 eV either way. Silica's is 9.9 eV against a measured 8.9 (Afanas'ev and Stesmans, 2000)."], "this_stack": {"electron_barrier_ev": 3.714, "hole_barrier_ev": 4.001, "r2scan_gap_at_one_k_point_ev": 1.364}, "mean_of_all_stacks": {"electron_barrier_ev": 3.363, "hole_barrier_ev": 4.351, "percent_with_a_gap": 100.0}, "partly_crystallised": false, "strongest_bragg_peak_of_the_cations": 0.114, "mean_atom_of_the_channel_faces": {"bonds_to_insulator_anions": 1.938, "bonds_to_insulator_cations": 0.062, "bonds_along_the_face": 0.0, "share_with_under_four_bonds": 0.062}, "largest_force_left_ev_angstrom": 0.147, "quench_ps": 14.1, "structure_from_learned_potential": {"lattice_angstrom": [[11.814, 0.0, 0.0], [0.0, 11.814, 0.0], [0.0, 0.0, 37.814]], "sites_fractional": [["Ga", 0.9588, 0.966, 0.3983], ["Ga", 0.2208, 0.2583, 0.3884], ["Ga", 0.9734, 0.4717, 0.3897], ["Ga", 0.2408, 0.7727, 0.396], ["Ga", 0.5349, 0.0135, 0.3922], ["Ga", 0.7631, 0.293, 0.3891], ["Ga", 0.5032, 0.4726, 0.3773], ["Ga", 0.7592, 0.781, 0.3844], ["As", 0.1111, 0.3754, 0.3484], ["Sb", 0.3734, 0.1267, 0.3565], ["As", 0.1145, 0.878, 0.3554], ["Sb", 0.3642, 0.6275, 0.3548], ["As", 0.6323, 0.3655, 0.3428], ["Sb", 0.8728, 0.1256, 0.3557], ["As", 0.6244, 0.8858, 0.3487], ["Sb", 0.875, 0.6261, 0.3505], ["Ga", 0.0033, 0.242, 0.3125], ["Ga", 0.2399, 0.0003, 0.3157], ["Ga", 0.0124, 0.7492, 0.3135], ["Ga", 0.2366, 0.5001, 0.313], ["Ga", 0.5015, 0.2382, 0.3114], ["Ga", 0.7438, 0.0094, 0.3125], ["Ga", 0.5059, 0.7485, 0.314], ["Ga", 0.7449, 0.5068, 0.3102], ["As", 0.125, 0.125, 0.2734], ["Sb", 0.375, 0.375, 0.2734], ["As", 0.125, 0.625, 0.2734], ["Sb", 0.375, 0.875, 0.2734], ["As", 0.625, 0.125, 0.2734], ["Sb", 0.875, 0.375, 0.2734], ["As", 0.625, 0.625, 0.2734], ["Sb", 0.875, 0.875, 0.2734], ["Ga", 0.0087, 0.0, 0.2343], ["Ga", 0.2413, 0.25, 0.2343], ["Ga", 0.0087, 0.5, 0.2343], ["Ga", 0.2413, 0.75, 0.2343], ["Ga", 0.5087, 0.0, 0.2343], ["Ga", 0.7413, 0.25, 0.2343], ["Ga", 0.5087, 0.5, 0.2343], ["Ga", 0.7413, 0.75, 0.2343], ["As", 0.125, 0.375, 0.1953], ["Sb", 0.375, 0.125, 0.1953], ["As", 0.125, 0.875, 0.1953], ["Sb", 0.375, 0.625, 0.1953], ["As", 0.625, 0.375, 0.1953], ["Sb", 0.875, 0.125, 0.1953], ["As", 0.625, 0.875, 0.1953], ["Sb", 0.875, 0.625, 0.1953], ["Ga", 0.0087, 0.25, 0.1562], ["Ga", 0.2413, 0.0, 0.1562], ["Ga", 0.0087, 0.75, 0.1562], ["Ga", 0.2413, 0.5, 0.1562], ["Ga", 0.5087, 0.25, 0.1562], ["Ga", 0.7413, 0.0, 0.1562], ["Ga", 0.5087, 0.75, 0.1562], ["Ga", 0.7413, 0.5, 0.1562], ["As", 0.125, 0.125, 0.1172], ["Sb", 0.375, 0.375, 0.1172], ["As", 0.125, 0.625, 0.1172], ["Sb", 0.375, 0.875, 0.1172], ["As", 0.625, 0.125, 0.1172], ["Sb", 0.875, 0.375, 0.1172], ["As", 0.625, 0.625, 0.1172], ["Sb", 0.875, 0.875, 0.1172], ["Ga", 0.0057, 0.0063, 0.0807], ["Ga", 0.2457, 0.2505, 0.0775], ["Ga", 0.0147, 0.4948, 0.0774], ["Ga", 0.2434, 0.7468, 0.0782], ["Ga", 0.5084, 0.0007, 0.0777], ["Ga", 0.7427, 0.2492, 0.08], ["Ga", 0.5014, 0.5081, 0.0775], ["Ga", 0.7448, 0.7472, 0.078], ["As", 0.1353, 0.3777, 0.0384], ["Sb", 0.3848, 0.1306, 0.0374], ["As", 0.1287, 0.8859, 0.0438], ["Sb", 0.3772, 0.6395, 0.0347], ["As", 0.6255, 0.374, 0.044], ["Sb", 0.8862, 0.1363, 0.0412], ["As", 0.6327, 0.8778, 0.0397], ["Sb", 0.886, 0.6272, 0.0365], ["Ga", 0.044, 0.2303, 0.0008], ["Ga", 0.2334, 0.0135, 0.0038], ["Ga", 0.9846, 0.8032, 0.0073], ["Ga", 0.2573, 0.495, 0.9978], ["Ga", 0.5412, 0.2386, 0.0002], ["Ga", 0.7475, 0.0127, 0.0045], ["Ga", 0.5347, 0.7533, 0.9973], ["Ga", 0.7304, 0.506, 0.0066], ["B", 0.1184, 0.9438, 0.8201], ["O", 0.7061, 0.2151, 0.9276], ["O", 0.854, 0.7115, 0.8838], ["O", 0.2253, 0.0377, 0.5877], ["O", 0.4416, 0.5575, 0.5113], ["B", 0.4318, 0.2074, 0.8922], ["B", 0.2887, 0.9615, 0.6076], ["O", 0.7193, 0.7214, 0.5662], ["N", 0.2014, 0.6212, 0.7394], ["O", 0.7786, 0.6532, 0.5086], ["B", 0.8923, 0.9483, 0.8481], ["O", 0.0317, 0.4023, 0.4889], ["O", 0.2423, 0.1883, 0.7046], ["N", 0.3268, 0.5915, 0.9069], ["O", 0.8623, 0.3873, 0.4115], ["B", 0.8308, 0.5981, 0.8887], ["O", 0.6334, 0.1307, 0.4059], ["O", 0.8993, 0.8857, 0.9783], ["B", 0.5563, 0.0278, 0.4756], ["O", 0.5247, 0.8534, 0.7548], ["O", 0.8329, 0.0291, 0.8277], ["B", 0.7258, 0.1392, 0.9536], ["O", 0.6621, 0.9762, 0.4845], ["B", 0.6291, 0.4948, 0.8932], ["B", 0.709, 0.8742, 0.4914], ["O", 0.0063, 0.0081, 0.9406], ["O", 0.0935, 0.1795, 0.9193], ["O", 0.3404, 0.9604, 0.796], ["B", 0.5138, 0.7891, 0.6525], ["Ba", 0.1713, 0.2697, 0.8496], ["O", 0.6602, 0.6007, 0.6115], ["O", 0.361, 0.4685, 0.464], ["O", 0.6488, 0.6811, 0.4017], ["B", 0.2135, 0.5636, 0.7056], ["B", 0.5835, 0.5231, 0.9655], ["O", 0.4974, 0.2968, 0.9585], ["O", 0.2019, 0.0184, 0.9249], ["O", 0.938, 0.7131, 0.6928], ["N", 0.4937, 0.9317, 0.8694], ["Ba", 0.1176, 0.127, 0.6543], ["B", 0.0571, 0.1392, 0.4366], ["O", 0.8302, 0.3505, 0.9065], ["O", 0.8581, 0.8589, 0.4108], ["N", 0.3481, 0.1573, 0.8168], ["B", 0.6589, 0.6295, 0.5759], ["B", 0.0364, 0.2735, 0.9288], ["Ba", 0.2546, 0.6606, 0.606], ["B", 0.2945, 0.0549, 0.8127], ["O", 0.4441, 0.7098, 0.7191], ["B", 0.9192, 0.3697, 0.7746], ["O", 0.2535, 0.641, 0.8467], ["B", 0.4275, 0.3871, 0.9618], ["O", 0.2957, 0.9186, 0.9717], ["B", 0.1664, 0.857, 0.6789], ["B", 0.7334, 0.6811, 0.4773], ["O", 0.3123, 0.0055, 0.6417], ["Ba", 0.2656, 0.7406, 0.5073], ["B", 0.5693, 0.3952, 0.4391], ["O", 0.1278, 0.7501, 0.665], ["B", 0.7215, 0.3173, 0.9111], ["Ba", 0.646, 0.4192, 0.7756], ["B", 0.4561, 0.4835, 0.4841], ["O", 0.5283, 0.8046, 0.8171], ["O", 0.9154, 0.7341, 0.5471], ["B", 0.3566, 0.9172, 0.6617], ["O", 0.1165, 0.6069, 0.9067], ["O", 0.5587, 0.82, 0.955], ["O", 0.1698, 0.8536, 0.8023], ["B", 0.324, 0.2554, 0.7059], ["O", 0.4773, 0.0094, 0.5035], ["B", 0.5361, 0.9078, 0.8351], ["B", 0.5355, 0.0153, 0.8944], ["O", 0.133, 0.1116, 0.9802], ["N", 0.8037, 0.0469, 0.9584], ["O", 0.126, 0.5822, 0.4807], ["O", 0.3498, 0.8914, 0.9132], ["O", 0.4622, 0.3656, 0.4201], ["B", 0.7517, 0.669, 0.8088], ["O", 0.9536, 0.6786, 0.6372], ["O", 0.5781, 0.4605, 0.7098], ["B", 0.3235, 0.6613, 0.8743], ["O", 0.6525, 0.3032, 0.435], ["B", 0.2029, 0.5395, 0.8375], ["B", 0.8023, 0.8102, 0.8923], ["B", 0.6623, 0.5958, 0.4236], ["N", 0.1313, 0.4934, 0.6918], ["O", 0.196, 0.2868, 0.4936], ["O", 0.1331, 0.1542, 0.4104], ["O", 0.8206, 0.7461, 0.8001], ["O", 0.7656, 0.8548, 0.5225], ["O", 0.9969, 0.0419, 0.4388], ["B", 0.0529, 0.5128, 0.499], ["B", 0.3496, 0.4758, 0.798], ["B", 0.3982, 0.6645, 0.6888], ["O", 0.6332, 0.3782, 0.8964], ["O", 0.4372, 0.4912, 0.7806], ["O", 0.3272, 0.3731, 0.9785], ["B", 0.3568, 0.3961, 0.4355], ["O", 0.1936, 0.6953, 0.4358], ["O", 0.6285, 0.1123, 0.57], ["O", 0.6036, 0.4953, 0.4171], ["B", 0.3892, 0.9189, 0.441], ["N", 0.4699, 0.5026, 0.9516], ["O", 0.1997, 0.5732, 0.9607], ["B", 0.6257, 0.8685, 0.9309], ["B", 0.0055, 0.6639, 0.543], ["O", 0.3559, 0.279, 0.8911], ["O", 0.6763, 0.4543, 0.9634], ["N", 0.4104, 0.3241, 0.7067], ["O", 0.1116, 0.6876, 0.5543], ["O", 0.3573, 0.8637, 0.4116], ["B", 0.6791, 0.1891, 0.553], ["O", 0.4258, 0.6829, 0.5587], ["O", 0.7587, 0.6661, 0.6628], ["O", 0.2601, 0.364, 0.4217], ["B", 0.9325, 0.0324, 0.8088], ["B", 0.9231, 0.411, 0.8989], ["B", 0.2418, 0.0511, 0.5516], ["B", 0.0499, 0.5579, 0.882], ["B", 0.4876, 0.604, 0.5423], ["O", 0.6899, 0.5862, 0.8163], ["O", 0.304, 0.9765, 0.5323], ["B", 0.8696, 0.6807, 0.6634], ["O", 0.1832, 0.0394, 0.826], ["O", 0.3219, 0.8591, 0.5989], ["O", 0.0256, 0.3533, 0.9014], ["O", 0.7224, 0.5629, 0.8934], ["B", 0.4488, 0.2026, 0.8095], ["O", 0.312, 0.5892, 0.6856], ["O", 0.6898, 0.7839, 0.4686], ["O", 0.0284, 0.3197, 0.667], ["O", 0.7148, 0.8125, 0.9158], ["B", 0.4947, 0.3971, 0.7068], ["B", 0.6155, 0.1863, 0.4368], ["O", 0.1977, 0.1479, 0.5377], ["O", 0.555, 0.4292, 0.4753], ["B", 0.1231, 0.6062, 0.4437], ["O", 0.6076, 0.6118, 0.9898], ["O", 0.8945, 0.4753, 0.772], ["B", 0.9416, 0.2148, 0.7788], ["N", 0.9294, 0.5267, 0.8888], ["O", 0.0326, 0.2244, 0.4617], ["O", 0.3259, 0.9264, 0.4711], ["Ba", 0.9826, 0.6625, 0.7622], ["B", 0.0792, 0.4049, 0.6793], ["B", 0.357, 0.0138, 0.4981], ["B", 0.4078, 0.8564, 0.8848], ["O", 0.4515, 0.6914, 0.6574], ["O", 0.5771, 0.9769, 0.8073], ["O", 0.9643, 0.1034, 0.7826], ["O", 0.8509, 0.2722, 0.7644], ["O", 0.593, 0.5668, 0.5531], ["B", 0.2798, 0.8657, 0.7898], ["O", 0.4966, 0.9716, 0.44], ["O", 0.9891, 0.5546, 0.5258], ["O", 0.0926, 0.521, 0.85], ["B", 0.2169, 0.5872, 0.9259], ["N", 0.2548, 0.4575, 0.8166], ["Ba", 0.7976, 0.4063, 0.4915], ["O", 0.6187, 0.7812, 0.6378], ["B", 0.1074, 0.0771, 0.9402], ["O", 0.5243, 0.5483, 0.8917], ["O", 0.7266, 0.592, 0.4537], ["N", 0.9994, 0.9473, 0.8274], ["O", 0.6008, 0.9815, 0.9213], ["O", 0.8479, 0.9067, 0.8778], ["O", 0.5729, 0.1464, 0.4668], ["B", 0.2794, 0.9441, 0.937], ["O", 0.7306, 0.2678, 0.5374], ["O", 0.4706, 0.8942, 0.6592], ["Ba", 0.5614, 0.9123, 0.5621], ["B", 0.2376, 0.1839, 0.5049], ["B", 0.0195, 0.7171, 0.6653], ["O", 0.2865, 0.8532, 0.6822], ["O", 0.3904, 0.7542, 0.8702], ["O", 0.6562, 0.142, 0.985], ["B", 0.9082, 0.9854, 0.9566], ["B", 0.091, 0.3042, 0.4799], ["O", 0.099, 0.9407, 0.685], ["O", 0.3149, 0.1241, 0.487], ["N", 0.3306, 0.7794, 0.7676], ["B", 0.2662, 0.6934, 0.7541], ["O", 0.5082, 0.1296, 0.8929], ["O", 0.5386, 0.2551, 0.805], ["B", 0.5484, 0.8783, 0.789], ["B", 0.4388, 0.5472, 0.9168], ["O", 0.0535, 0.5482, 0.4232], ["B", 0.7996, 0.7403, 0.5356], ["B", 0.6797, 0.6803, 0.6362], ["O", 0.9947, 0.2996, 0.9609], ["B", 0.437, 0.7826, 0.7468], ["O", 0.0106, 0.3037, 0.7901]]}, "structure_after_r2scan": {"lattice_angstrom": [[11.814, 0.0, 0.0], [0.0, 11.814, 0.0], [0.0, 0.0, 37.814]], "sites_fractional": [["Ga", 0.96, 0.9638, 0.3976], ["Ga", 0.2245, 0.2562, 0.3875], ["Ga", 0.9785, 0.4723, 0.3887], ["Ga", 0.2491, 0.7712, 0.3937], ["Ga", 0.5362, 0.0089, 0.3902], ["Ga", 0.7678, 0.2951, 0.3871], ["Ga", 0.5048, 0.472, 0.3773], ["Ga", 0.7611, 0.7778, 0.3843], ["As", 0.1137, 0.3743, 0.3481], ["Sb", 0.3759, 0.1252, 0.3565], ["As", 0.1157, 0.877, 0.3555], ["Sb", 0.3669, 0.6252, 0.3541], ["As", 0.6334, 0.3671, 0.3422], ["Sb", 0.8745, 0.1251, 0.3557], ["As", 0.6272, 0.8825, 0.3479], ["Sb", 0.878, 0.6261, 0.3504], ["Ga", 0.0039, 0.2416, 0.3122], ["Ga", 0.24, 0.0003, 0.3157], ["Ga", 0.0139, 0.7498, 0.3131], ["Ga", 0.237, 0.4999, 0.3124], ["Ga", 0.5016, 0.238, 0.3113], ["Ga", 0.745, 0.01, 0.3123], ["Ga", 0.5071, 0.7475, 0.3133], ["Ga", 0.7466, 0.5089, 0.31], ["As", 0.125, 0.125, 0.2734], ["Sb", 0.375, 0.375, 0.2734], ["As", 0.125, 0.625, 0.2734], ["Sb", 0.375, 0.875, 0.2734], ["As", 0.625, 0.125, 0.2734], ["Sb", 0.875, 0.375, 0.2734], ["As", 0.625, 0.625, 0.2734], ["Sb", 0.875, 0.875, 0.2734], ["Ga", 0.0087, 0.0, 0.2343], ["Ga", 0.2413, 0.25, 0.2343], ["Ga", 0.0087, 0.5, 0.2343], ["Ga", 0.2413, 0.75, 0.2343], ["Ga", 0.5087, 0.0, 0.2343], ["Ga", 0.7413, 0.25, 0.2343], ["Ga", 0.5087, 0.5, 0.2343], ["Ga", 0.7413, 0.75, 0.2343], ["As", 0.125, 0.375, 0.1953], ["Sb", 0.375, 0.125, 0.1953], ["As", 0.125, 0.875, 0.1953], ["Sb", 0.375, 0.625, 0.1953], ["As", 0.625, 0.375, 0.1953], ["Sb", 0.875, 0.125, 0.1953], ["As", 0.625, 0.875, 0.1953], ["Sb", 0.875, 0.625, 0.1953], ["Ga", 0.0087, 0.25, 0.1562], ["Ga", 0.2413, 0.0, 0.1562], ["Ga", 0.0087, 0.75, 0.1562], ["Ga", 0.2413, 0.5, 0.1562], ["Ga", 0.5087, 0.25, 0.1562], ["Ga", 0.7413, 0.0, 0.1562], ["Ga", 0.5087, 0.75, 0.1562], ["Ga", 0.7413, 0.5, 0.1562], ["As", 0.125, 0.125, 0.1172], ["Sb", 0.375, 0.375, 0.1172], ["As", 0.125, 0.625, 0.1172], ["Sb", 0.375, 0.875, 0.1172], ["As", 0.625, 0.125, 0.1172], ["Sb", 0.875, 0.375, 0.1172], ["As", 0.625, 0.625, 0.1172], ["Sb", 0.875, 0.875, 0.1172], ["Ga", 0.004, 0.0066, 0.0811], ["Ga", 0.2468, 0.2492, 0.0776], ["Ga", 0.0138, 0.4955, 0.0773], ["Ga", 0.2448, 0.7442, 0.078], ["Ga", 0.5078, 0.0003, 0.0775], ["Ga", 0.742, 0.2497, 0.0799], ["Ga", 0.5009, 0.5084, 0.0771], ["Ga", 0.745, 0.7461, 0.0774], ["As", 0.1338, 0.3745, 0.0387], ["Sb", 0.3819, 0.1279, 0.0366], ["As", 0.1244, 0.8825, 0.0448], ["Sb", 0.3746, 0.6344, 0.033], ["As", 0.6214, 0.371, 0.0433], ["Sb", 0.8801, 0.1311, 0.041], ["As", 0.6295, 0.8747, 0.039], ["Sb", 0.8831, 0.6229, 0.0348], ["Ga", 0.0388, 0.2271, 0.0026], ["Ga", 0.2267, 0.0089, 0.005], ["Ga", 0.9792, 0.8028, 0.0079], ["Ga", 0.2517, 0.4895, 0.9961], ["Ga", 0.5369, 0.2364, 0.9991], ["Ga", 0.7446, 0.0061, 0.0035], ["Ga", 0.5341, 0.7479, 0.9962], ["Ga", 0.7263, 0.5007, 0.0052], ["B", 0.0809, 0.9089, 0.8125], ["O", 0.6971, 0.2137, 0.9266], ["O", 0.8513, 0.7059, 0.8767], ["O", 0.2363, 0.0226, 0.5871], ["O", 0.4512, 0.5371, 0.514], ["B", 0.4346, 0.1874, 0.8881], ["B", 0.302, 0.9495, 0.6075], ["O", 0.7526, 0.7101, 0.5652], ["N", 0.1713, 0.5947, 0.7279], ["O", 0.8045, 0.6503, 0.5057], ["B", 0.8544, 0.9343, 0.8365], ["O", 0.0413, 0.403, 0.4862], ["O", 0.238, 0.2004, 0.6925], ["N", 0.322, 0.5886, 0.9064], ["O", 0.8659, 0.389, 0.4105], ["B", 0.8308, 0.5937, 0.8854], ["O", 0.6355, 0.125, 0.4035], ["O", 0.8877, 0.8869, 0.9808], ["B", 0.5621, 0.0217, 0.4743], ["O", 0.4989, 0.8037, 0.756], ["O", 0.8111, 0.0311, 0.8192], ["B", 0.7196, 0.1378, 0.9529], ["O", 0.6653, 0.9667, 0.4852], ["B", 0.6261, 0.4954, 0.8919], ["B", 0.7175, 0.8669, 0.4911], ["O", 0.0029, 0.9963, 0.9423], ["O", 0.0788, 0.1735, 0.9213], ["O", 0.3095, 0.9156, 0.7959], ["B", 0.5087, 0.7805, 0.6548], ["Ba", 0.1607, 0.2484, 0.8539], ["O", 0.6559, 0.6073, 0.6083], ["O", 0.3663, 0.4467, 0.4677], ["O", 0.6512, 0.6758, 0.4018], ["B", 0.19, 0.55, 0.6928], ["B", 0.5782, 0.515, 0.9641], ["O", 0.4878, 0.2909, 0.9576], ["O", 0.1956, 0.0189, 0.9258], ["O", 0.9385, 0.6851, 0.69], ["N", 0.4885, 0.9061, 0.8689], ["Ba", 0.1055, 0.109, 0.6491], ["B", 0.0595, 0.1383, 0.434], ["O", 0.8225, 0.356, 0.9108], ["O", 0.857, 0.8596, 0.4107], ["N", 0.3168, 0.1119, 0.8176], ["B", 0.6786, 0.6282, 0.5728], ["B", 0.0262, 0.2698, 0.9313], ["Ba", 0.2729, 0.6526, 0.6037], ["B", 0.2616, 0.011, 0.812], ["O", 0.4206, 0.6661, 0.7188], ["B", 0.9202, 0.3722, 0.7799], ["O", 0.2586, 0.6157, 0.8437], ["B", 0.4179, 0.3817, 0.9596], ["O", 0.2833, 0.9116, 0.9724], ["B", 0.1553, 0.8371, 0.6756], ["B", 0.7472, 0.6748, 0.4762], ["O", 0.3065, 0.9869, 0.643], ["Ba", 0.2825, 0.733, 0.5039], ["B", 0.5742, 0.3878, 0.4384], ["O", 0.1182, 0.7365, 0.6577], ["B", 0.7138, 0.3189, 0.9123], ["Ba", 0.6262, 0.3715, 0.7773], ["B", 0.4642, 0.465, 0.4862], ["O", 0.4961, 0.765, 0.8192], ["O", 0.9411, 0.7384, 0.5431], ["B", 0.3487, 0.9005, 0.6641], ["O", 0.1139, 0.6094, 0.9055], ["O", 0.565, 0.8164, 0.9542], ["O", 0.1329, 0.8163, 0.7957], ["B", 0.3262, 0.2587, 0.6906], ["O", 0.4805, 0.008, 0.5018], ["B", 0.5205, 0.8699, 0.8352], ["B", 0.5372, 0.9958, 0.891], ["O", 0.1251, 0.107, 0.9813], ["N", 0.7984, 0.046, 0.9569], ["O", 0.1338, 0.5826, 0.4786], ["O", 0.3591, 0.9142, 0.9155], ["O", 0.4659, 0.3597, 0.4203], ["B", 0.7113, 0.6378, 0.805], ["O", 0.9419, 0.6558, 0.6337], ["O", 0.599, 0.4129, 0.7098], ["B", 0.3071, 0.6566, 0.8736], ["O", 0.6584, 0.2969, 0.4328], ["B", 0.207, 0.5118, 0.8382], ["B", 0.7904, 0.799, 0.8859], ["B", 0.6666, 0.5904, 0.4234], ["N", 0.1093, 0.4967, 0.6718], ["O", 0.1947, 0.2779, 0.495], ["O", 0.1329, 0.1498, 0.4068], ["O", 0.7638, 0.7243, 0.794], ["O", 0.7797, 0.849, 0.5211], ["O", 0.9981, 0.0423, 0.4377], ["B", 0.0642, 0.5117, 0.4975], ["B", 0.3394, 0.4389, 0.7949], ["B", 0.3844, 0.642, 0.6855], ["O", 0.6287, 0.3781, 0.8948], ["O", 0.4197, 0.4476, 0.7736], ["O", 0.3125, 0.3692, 0.9729], ["B", 0.3611, 0.3832, 0.4371], ["O", 0.2049, 0.696, 0.4345], ["O", 0.6538, 0.1002, 0.5687], ["O", 0.6067, 0.4903, 0.4172], ["B", 0.3967, 0.9153, 0.4393], ["N", 0.4644, 0.4966, 0.9505], ["O", 0.1933, 0.5746, 0.9604], ["B", 0.6313, 0.8585, 0.929], ["B", 0.0271, 0.6624, 0.5412], ["O", 0.3593, 0.2595, 0.8871], ["O", 0.6701, 0.4451, 0.9622], ["N", 0.4182, 0.3194, 0.6863], ["O", 0.1342, 0.6829, 0.5523], ["O", 0.3661, 0.8638, 0.4091], ["B", 0.7025, 0.1778, 0.5517], ["O", 0.4601, 0.6905, 0.5526], ["O", 0.7522, 0.6565, 0.662], ["O", 0.2633, 0.3542, 0.4233], ["B", 0.9112, 0.0246, 0.8007], ["B", 0.9173, 0.4094, 0.9008], ["B", 0.2505, 0.0397, 0.5511], ["B", 0.0517, 0.5471, 0.8826], ["B", 0.512, 0.5997, 0.5391], ["O", 0.6636, 0.5481, 0.8143], ["O", 0.3097, 0.9668, 0.5304], ["B", 0.8646, 0.6603, 0.6615], ["O", 0.1465, 0.9993, 0.822], ["O", 0.3516, 0.8546, 0.5977], ["O", 0.0172, 0.3485, 0.9037], ["O", 0.7213, 0.5606, 0.8896], ["B", 0.4165, 0.1551, 0.808], ["O", 0.2961, 0.5751, 0.6761], ["O", 0.6961, 0.7755, 0.4687], ["O", 0.0244, 0.3083, 0.6506], ["O", 0.7198, 0.7978, 0.9143], ["B", 0.5107, 0.3685, 0.6983], ["B", 0.6221, 0.1794, 0.4346], ["O", 0.2061, 0.1384, 0.5386], ["O", 0.5639, 0.4177, 0.4751], ["B", 0.1322, 0.608, 0.4417], ["O", 0.6049, 0.6052, 0.9876], ["O", 0.9051, 0.4792, 0.7781], ["B", 0.9357, 0.2151, 0.7796], ["N", 0.9286, 0.5224, 0.8879], ["O", 0.038, 0.2279, 0.4579], ["O", 0.3316, 0.9215, 0.469], ["Ba", 0.9523, 0.6777, 0.7637], ["B", 0.0659, 0.4, 0.6615], ["B", 0.3603, 0.0081, 0.4963], ["B", 0.3902, 0.857, 0.8865], ["O", 0.4495, 0.6799, 0.6573], ["O", 0.5659, 0.9283, 0.8056], ["O", 0.9558, 0.102, 0.7784], ["O", 0.8495, 0.2797, 0.7654], ["O", 0.6196, 0.5642, 0.5481], ["B", 0.2484, 0.8234, 0.7871], ["O", 0.5048, 0.9663, 0.4391], ["O", 0.007, 0.5515, 0.5259], ["O", 0.1014, 0.493, 0.8541], ["B", 0.2131, 0.5872, 0.9258], ["N", 0.2512, 0.4266, 0.8167], ["Ba", 0.8092, 0.3946, 0.4875], ["O", 0.6134, 0.7774, 0.6397], ["B", 0.099, 0.0719, 0.9422], ["O", 0.5225, 0.5521, 0.892], ["O", 0.7347, 0.5854, 0.4529], ["N", 0.9588, 0.9182, 0.8142], ["O", 0.6091, 0.9688, 0.9167], ["O", 0.8051, 0.8949, 0.8656], ["O", 0.5841, 0.1394, 0.4653], ["B", 0.2742, 0.9465, 0.9385], ["O", 0.7522, 0.2564, 0.5355], ["O", 0.4636, 0.8815, 0.6651], ["Ba", 0.5645, 0.9063, 0.5598], ["B", 0.2392, 0.1756, 0.5052], ["B", 0.016, 0.6875, 0.6609], ["O", 0.2751, 0.8303, 0.6807], ["O", 0.333, 0.7689, 0.8724], ["O", 0.6512, 0.1395, 0.9841], ["B", 0.9011, 0.9825, 0.9573], ["B", 0.0963, 0.3017, 0.4782], ["O", 0.0905, 0.9217, 0.6829], ["O", 0.3136, 0.117, 0.4857], ["N", 0.2985, 0.7381, 0.7645], ["B", 0.2339, 0.6582, 0.747], ["O", 0.5108, 0.1099, 0.8863], ["O", 0.5056, 0.2067, 0.8011], ["B", 0.5242, 0.8304, 0.7899], ["B", 0.4339, 0.546, 0.9163], ["O", 0.0626, 0.5538, 0.4202], ["B", 0.8233, 0.7369, 0.5332], ["B", 0.6747, 0.6779, 0.6356], ["O", 0.987, 0.2983, 0.9634], ["B", 0.4099, 0.7374, 0.7468], ["O", 0.0036, 0.2963, 0.7956]]}, "definitions": "The barrier for holes is the channel's valence edge less the insulator's, and that for electrons is the insulator's conduction edge less the channel's. By our own rule, the glass's valence edge passes over one filled level for every 20 anions, which in oxides usually puts it 0.2 to 0.7 eV under the highest, and with nitrogen can put it further. Its conduction edge passes over up to as many empty levels that are spread over fewer than ten atoms.", "run_times": ["r²SCAN and HSE06 on the channel's crystal in our DFT code (8 atoms): 91 s on 16 vCPUs (AMD EPYC).", "melt, quench and vibrations of the glass with PET-MAD, 6 runs (129 atoms): 4,871 to 5,123 s each on 4 vCPUs (AMD EPYC).", "r²SCAN relaxation of the glass in our DFT code, 6 runs (129 atoms): 512 to 1,041 s each on 16 vCPUs (AMD EPYC, Intel Xeon).", "levels of the glass in our DFT code, once with HSE06 and twice with dielectric-dependent PBE0, 6 runs (129 atoms): 366 to 731 s each on 16 vCPUs (AMD EPYC, Intel Xeon).", "melt and quench of the insulator on the channel with PET-MAD, 10 runs (280 atoms): 645 to 3,245 s each on 16 vCPUs (AMD EPYC, Intel Xeon).", "r²SCAN relaxation of the stack in our DFT code, 10 runs (280 atoms): 314 to 651 s each on 16 vCPUs (AMD EPYC, Intel Xeon)."]}